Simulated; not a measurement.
{"formula": "Cu2ZnSnS4", "space_group": "I-4", "property": "relaxed structure and ground state", "method": {"name": "r²SCAN", "program": "ABINIT 10.8.3", "in_general": "The crystal is relaxed with density functional theory in ABINIT, a plane-wave PAW code, using r²SCAN, a meta-GGA functional, with spin. DFT starts from a learned potential's guess (PET-MAD or PET-OMat) where that lies near the starting structure, and from the starting structure too where the guess goes far. A few collinear magnetic orders are tried wherever a moment survives, and the relaxation keeps the starting symmetry unless such an order lowers it. All this is at 0 K, for perfectly ordered crystals, without zero-point energy, spin–orbit coupling, a Hubbard U or long-range dispersion forces. ABINIT's PAW files are the JTH set, which was made with PBE."}, "values": {"volume_Å3_per_atom": 19.87, "density_g_per_cm3": 4.59, "formation_energy_eV_per_atom": -0.576, "band_gap_eV": 0.44, "least_direct_gap_eV": 0.44, "magnetic_order": "none"}, "structure": {"cell": {"a": 5.417, "c": 10.832}, "sites": [["Cu", "2a", 0, 0, 0], ["Cu", "2c", 0, 0.5, 0.25], ["Zn", "2b", 0, 0, 0.5], ["Sn", "2d", 0, 0.5, 0.75], ["S", "8g", 0.2422, 0.2642, 0.3791]], "relaxed_in": "r²SCAN", "starting_structure": "a measured one from the Crystallography Open Database", "before_relaxation": {"space_group": "I-4", "cell": {"a": 5.434, "c": 10.85}, "sites": [["Cu", "2a", 0, 0, 0], ["Cu", "2c", 0, 0.5, 0.25], ["Zn", "2b", 0, 0, 0.5], ["Sn", "2d", 0, 0.5, 0.75], ["S", "8g", 0.2434, 0.2562, 0.3782]]}}, "measured": ["Measured at 293 K: a = 5.434 Å and c = 10.850 Å (Choubrac et al., Inorganic Chemistry, 2012; COD 4328658). The relaxed volume is 0.8% smaller. In the measured cell, the relaxed fractional coordinates put every atom within 0.05 Å of its measured place."], "notes_on_the_results": {"notes": ["Relaxed Cu₂ZnSnS₄: space group I-4, 8 atoms in the primitive cell, 19.87 Å³ per atom, 4.59 g/cm³", "Neighbours: Cu1 has 4 S at 2.30 Å [CuS₄ tetrahedron]. Cu2 has 4 S at 2.30 Å [CuS₄ tetrahedron, angles 105 to 112°]. Zn has 4 S at 2.34 Å [ZnS₄ tetrahedron]. Sn has 4 S at 2.44 Å [SnS₄ tetrahedron]. S has 2 Cu at 2.30 Å, 1 Zn at 2.34 Å and 1 Sn at 2.44 Å. The shortest Cu–Cu distance is 3.83 Å, Cu–Zn 3.83 Å, Cu–Sn 3.83 Å and Zn–Sn 3.83 Å.", "Formation energy: −0.576 eV per atom, from fcc Cu (space group Fm-3m), hcp Zn (space group P6_3/mmc), grey Sn (space group Fd-3m) and orthorhombic S₈ (space group Fddd).", "Magnetism: no moments survive from a start with parallel spins.", "Band gap (r²SCAN): 0.44 eV, direct, at Γ."]}, "run_times": {"this_calculation": ["ABINIT, r²SCAN single point, 2 runs (8 atoms): 2.4 min (128 k-points) and 3.1 min (32 k-points, spin-polarised, light settings) on 16 vCPUs (AMD EPYC).", "The learned potential PET-OMat, finite-difference Hessian to precondition DFT's relaxation (8 atoms): 9 s on 4 vCPUs (Intel Xeon).", "ABINIT, r²SCAN relaxation (8 atoms, 75 k-points, 3 steps): 5.5 min on 16 vCPUs (AMD EPYC).", "ABINIT, r²SCAN single point with band energies (8 atoms, 128 k-points, bands at 129 k-points): 4.7 min on 16 vCPUs (AMD EPYC).", "Together these used 4.2 vCPU-hours."]}}